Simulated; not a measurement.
{"step": "Al(N(CH3)2)3* + ScCp2Cl* → Al(N(CH3)2)3Cl* + ScCp2*", "abbreviations": {"Cp": "cyclopentadienyl, C5H5"}, "face": "Al₃Sc(111)", "about": "Part of a network of reactions for the thermal atomic layer deposition of Al3Sc on itself. The slab was cut from the crystal at rev-vdW-DF2's lattice (a = 4.094 Å), and is 7.3 Å thick, with its lowest 50% of atoms held and Al and Sc outermost. In rev-vdW-DF2 it had the lowest surface energy of 9 endings of 5 low-index faces that aren't polar, each in its smallest cell, at chemical potentials midway between those of the film's equilibria with its two neighbouring solids. In rev-vdW-DF2's tests of this slab with Cl, CO and an adatom, a finer k-mesh than the energies' moved an energy of adsorption by up to 0.03 eV (2.3%), a wider cell (where the site was the same) by 0.04 eV (2.8%), and more held layers by 0.11 eV (7.6%), where the percentages are of those energies' mean size.", "method": "Plane-wave PAW DFT in our DFT code. rev-vdW-DF2 made the structures and vibrations, from starts that learned potentials proposed, and r²SCAN+rVV10, optB88-vdW and RPBE are single points on those structures. optB88-vdW is close kin to rev-vdW-DF2, so their agreement shows little, and RPBE has no dispersion, so it binds large fragments too weakly. A star marks what is adsorbed. Each fragment is alone in its cell on a clean face, where a film that grows is crowded and rough. Energies are electronic, with no zero-point energy unless they say so. The slab is Al84Sc28, with its lowest 56 atoms held, in a cell of 2.03 nm² by 30 Å, with a dipole correction. Its k-mesh is 2×2 shifted for structures and 2×2 shifted for energies, which are extrapolated from a Gaussian smearing of 0.2 eV. Each energy had a search for lower electronic states. rev-vdW-DF2's also tested for a magnet, and the other methods have spin only where it found one. Wavenumbers are with the slab held still, so by the reduced mass the stretch of a bond to one of its atoms is too low, by up to about half where that atom is much the lighter. Reactants and products are each at their lowest found, and apart, from runs that aren't among those timed here. For a metal complex that any cycle doses, a whole silane, H2, O2, O3 and N2O, that is only among the forms in which it lands from the gas. Atoms count as bonded within 1.22 times the sum of their covalent radii plus 0.1 Å, and hollows of different stacking aren't told apart.", "search": "The learned potential PET-MAD began 18 scans and 40 guesses with the bonds half made, and refined the lowest, which it also tried at 24 other places. Another learned potential climbed from 32 copies of the lowest tops. DFT tried 3 of the lowest paths, and a lower one may exist. Moves between sites and conformers are taken to be faster than the step. One calculator jumped between all these structures, which is the likely cause of any warning on its trajectory's energy.", "known_errors": ["Against 15 barriers of small molecules on Ru, Rh, Ir and NiAl, derived from measurements (three are those of functionals that match molecular beams, one of them RPBE), the mean absolute error was 0.41 eV (46% of the mean size) in rev-vdW-DF2, 0.50 (55%) in r²SCAN+rVV10, 0.35 (39%) in optB88-vdW and 0.16 (18%) in RPBE. On average rev-vdW-DF2 put the 7 from the gas 0.56 eV (77%) too low, the 5 splittings on the surface 0.29 eV (31%) too low and the 3 recombinations 0.28 eV (22%) too high. In rev-vdW-DF2, 29 differences between them of over 0.2 eV (0.87 on average) were 58% off, and 86% had the right sign. So rev-vdW-DF2 missed our pass mark (0.2 eV and 25%, with differences under 50% off and 85% right in sign). RPBE met it. Trends between faces are barely tested. No measured case had a halogen, a precursor or a large ligand, or was on Mo or a silicide.", "In all 26 whole reactions that were checked against tabulated enthalpies (of metal halides, carbonyls and RuO₄), all four methods put the way from the gaseous precursor to the film too far uphill, by a mean 1.6 to 1.9 eV a molecule (47% to 57% of the mean size). Their spread doesn't show this error, and how it's shared among the steps is unknown.", "A random 162 steps were searched again on PET-MAD alone, about three times as hard and from another seed. In rev-vdW-DF2 its top was over 0.1 eV lower (about 14% of a typical barrier) in 24, and that much higher in 11. Only 10 of the lower ones were converged saddles that lead to the products, and those were at most 0.5 eV lower.", "As a test of the program alone, VASP made r²SCAN+rVV10 single points on the same structures for 1099 steps of smaller fragments without spin. Its barriers differed from our DFT code's by a mean 0.004 eV (0.6% of their mean size), and by at most 0.03."], "outcome": "The top is a saddle that was converged on DFT's forces, with a negative curvature along its mode. DFT relaxations from its two sides gave the structures before and after it. Those could stop at 0.05 eV/Å, so either may be a shelf and no true minimum.", "top_above_the_reactants_eV": {"rev-vdW-DF2": 1.24, "r²SCAN+rVV10": 1.32, "optB88-vdW": 1.3, "RPBE": 1.95, "range": "0.71 eV, 49% of their mean size (0.08 eV without RPBE)"}, "reaction_energy_eV": {"rev-vdW-DF2": -0.01, "r²SCAN+rVV10": -0.01, "optB88-vdW": 0.04, "RPBE": 0.75, "range": "0.76 eV, 375% of their mean size (0.05 eV without RPBE)", "signs": "too near zero to tell"}, "rates": {"about": "By transition-state theory, at kT/h over the highest in free energy of the top and the two sides, with no tunnelling, diffusion or count of equivalent paths. Where two fragments meet, a constant is per site, and is to be multiplied by both coverages. The adsorbate's atoms vibrate harmonically on a rigid slab, with imaginary modes and those under 50 cm⁻¹ raised to that, which understates the entropy of what is loosely bound.", "°C": [200, 300, 400], "forward": {"rev-vdW-DF2_zero_point_change_to_the_top_eV": 0.0, "rev-vdW-DF2_prefactor_over_the_top_at_300_°C_per_s": "1.4e+11", "log10_rate_constant_per_s": {"rev-vdW-DF2": [-2.0, 0.2, 1.8], "r²SCAN+rVV10": [-2.9, -0.5, 1.2], "optB88-vdW": [-2.7, -0.3, 1.4], "RPBE": [-9.6, -6.0, -3.5], "range": [7.6, 6.2, 5.3], "range_without_RPBE": [0.9, 0.7, 0.6]}}, "backward": {"rev-vdW-DF2_zero_point_change_to_the_top_eV": -0.05, "rev-vdW-DF2_prefactor_over_the_top_at_300_°C_per_s": "6.0e+13", "log10_rate_constant_per_s": {"rev-vdW-DF2": [0.9, 3.2, 4.8], "r²SCAN+rVV10": [0.1, 2.5, 4.3], "optB88-vdW": [0.8, 3.1, 4.8], "RPBE": [1.4, 3.6, 5.2], "range": [1.3, 1.1, 0.9], "range_without_RPBE": [0.8, 0.7, 0.5]}}}, "in_rev-vdW-DF2": {"apart": {"Al(N(CH3)2)3*": "Al to 2 Al and 1 Sc; N to 1 Sc; N to 1 Al", "ScCp2Cl*": "Cl to 1 Sc", "Al(N(CH3)2)3Cl*": "N to 1 Al (×3)", "ScCp2*": "Sc to 3 Al and 1 Sc; C to 1 Sc (×5)"}, "along_the_path": {"before": {"eV_against_the_top_on_the_structures_mesh": -0.92, "parting_Sc29–Cl50_Å": 2.68, "forming_Al1–Cl50_Å": 4.2, "bonded": "Al to 3 Al; N to 1 Al (×2); C to 1 Sc; Sc to 2 Al; H to 1 Sc; Cl to 1 Al and 1 Sc"}, "top": {"eV_against_the_top_on_the_structures_mesh": 0.0, "parting_Sc29–Cl50_Å": 4.05, "forming_Al1–Cl50_Å": 2.7, "bonded": "Al to 2 Al; N to 1 Al (×2); C to 1 Sc; Sc to 3 Al; H to 1 Sc (×2); Cl to 1 Sc"}, "after": {"eV_against_the_top_on_the_structures_mesh": -0.39, "parting_Sc29–Cl50_Å": 4.93, "forming_Al1–Cl50_Å": 2.26, "bonded": "N to 1 Al (×2); Sc to 2 Al; H to 1 Sc; Cl to 1 Sc"}}, "at_the_top": {"bonds_to_the_slab_Å": {"Al1–Al(s)": [3.06, 3.07], "N6–Al(s)": [2.16], "C7–Sc(s)": [2.69], "N15–Al(s)": [2.09], "Sc29–Al(s)": [2.95, 3.36, 3.37], "H33–Sc(s)": [2.24], "H47–Sc(s)": [2.21], "Cl50–Sc(s)": [2.48]}, "own_bonds_Å": {"Al1–N6": 2.02, "C2–N6": 1.5, "N6–C7": 1.48, "Al1–N15": 1.96, "C11–N15": 1.49, "N15–C16": 1.48, "Al1–N24": 1.84, "C20–N24": 1.46, "N24–C25": 1.45, "Sc29–C30": 2.54, "Sc29–C32": 2.57, "C30–C32": 1.42, "Sc29–C34": 2.55, "C32–C34": 1.42, "Sc29–C36": 2.5, "C34–C36": 1.42, "Sc29–C38": 2.53, "C30–C38": 1.41, "C36–C38": 1.42, "Sc29–C40": 2.46, "Sc29–C42": 2.5, "C40–C42": 1.43, "Sc29–C44": 2.61, "C42–C44": 1.41, "Sc29–C46": 2.64, "C44–C46": 1.42, "Sc29–C48": 2.55, "C40–C48": 1.41, "C46–C48": 1.42, "Al1–Cl50": 2.7}, "bader_charge_e": -1.0, "bader_charges_e": {"Al1": 2.13, "C2": 0.27, "N6": -1.41, "C7": 0.2, "C11": 0.28, "N15": -1.48, "C16": 0.26, "C20": 0.35, "N24": -1.36, "C25": 0.36, "Sc29": 1.57, "C30": -0.15, "C32": -0.2, "C34": -0.16, "C36": -0.15, "C38": -0.11, "C40": -0.15, "C42": -0.14, "C44": -0.14, "C46": -0.19, "C48": -0.15, "Cl50": -0.78}, "work_function_eV": {"clean": 4.43, "with_it": 3.65}, "d_band_centre_of_the_bonded_atoms_when_clean_eV": 1.96, "largest_move_of_a_slab_atom_Å": 0.3, "wavenumbers_cm-1": "51i 39 39 50 55 67 73 74 79 88 93 102 109 112 117 123 131 145 173 187 187 204 205 215 223 224 228 231 231 251 264 267 272 299 300 314 315 332 341 366 374 400 406 447 469 513 536 588 589 591 600 604 751 759 772 785 792 798 817 819 824 825 844 866 883 885 885 899 962 976 990 997 1001 1019 1023 1037 1047 1048 1053 1055 1059 1062 1078 1079 1085 1100 1120 1126 1127 1128 1132 1164 1192 1223 1234 1237 1335 1343 1349 1358 1361 1363 1390 1398 1400 1416 1417 1418 1420 1421 1425 1427 1430 1432 1441 1445 1447 1453 1456 1466 1480 1488 2709 2786 2830 2838 2845 2878 2885 2897 2900 2913 2924 2938 2940 2950 2985 2987 3001 3039 3055 3059 3105 3117 3123 3134 3138 3142 3153 3160", "structure_Å": "Al1 0.00 0.00 2.71; C2 0.86 -2.81 3.25; H3 0.36 -2.50 4.17; H4 0.25 -3.60 2.76; H5 1.82 -3.27 3.52; N6 1.08 -1.65 2.32; C7 2.53 -1.32 2.36; H8 2.73 -0.35 1.87; H9 2.92 -1.20 3.39; H10 3.14 -2.15 1.92; C11 -2.90 0.18 3.03; H12 -2.84 -0.03 4.12; H13 -2.81 1.26 2.86; H14 -3.89 -0.15 2.67; N15 -1.83 -0.57 2.32; C16 -2.10 -1.99 2.62; H17 -3.14 -2.25 2.36; H18 -1.41 -2.66 2.06; H19 -1.96 -2.22 3.70; C20 -0.50 1.26 5.29; H21 0.11 2.16 5.53; H22 -1.40 1.61 4.77; H23 -0.82 0.82 6.26; N24 0.24 0.28 4.51; C25 1.38 -0.15 5.32; H26 2.13 0.66 5.46; H27 1.04 -0.45 6.33; H28 1.89 -1.02 4.89; Sc29 -2.33 6.30 2.61; C30 -0.83 7.99 3.79; H31 -1.17 9.01 3.92; C32 -0.06 7.51 2.70; H33 0.50 8.17 2.03; C34 0.19 6.12 2.92; H35 0.82 5.47 2.31; C36 -0.42 5.75 4.14; H37 -0.41 4.76 4.57; C38 -1.02 6.91 4.69; H39 -1.53 6.96 5.65; C40 -3.63 5.32 4.46; H41 -3.05 4.78 5.20; C42 -3.93 6.72 4.48; H43 -3.64 7.43 5.25; C44 -4.73 7.01 3.36; H45 -5.15 7.98 3.09; C46 -4.93 5.81 2.64; H47 -5.73 5.62 1.90; C48 -4.24 4.77 3.31; H49 -4.22 3.72 3.01; Cl50 -0.70 2.60 2.47; Al(s) -1.82 -0.25 0.26; Al(s) 1.15 0.78 -0.02; Al(s) 0.59 -2.17 0.28; Sc(s) 3.31 -1.18 -0.20; Al(s) -0.61 5.47 -0.14; Al(s) -3.25 4.52 -0.09; Al(s) -2.76 7.42 -0.09; Sc(s) -0.03 8.26 -0.15; Sc(s) -5.44 6.38 -0.15; Sc(s) -1.08 2.62 0.02"}}, "notes": ["ScCp2Cl* is taken as it lands from the gas, with no full bond from its Sc to the slab. A form with one may be much lower, and may be the one in which it lands on another face."], "run_times": ["a search for a fragment's poses with the learned potential PET-MAD (140 atoms): 1,860 s on 16 vCPUs (Intel Xeon).", "a search for a step's saddles with the learned potential PET-MAD (162 atoms): 5,221 s on 16 vCPUs (Intel Xeon).", "rev-vdW-DF2 search for a saddle and its ends in our DFT code, with the learned potential PET-MAD choosing the steps, 2 runs (162 atoms): 1,573 to 4,577 s each on 16 vCPUs (AMD EPYC, Intel Xeon).", "rev-vdW-DF2 relaxation of a slab in our DFT code (112 atoms): 53 s on 16 vCPUs (AMD EPYC).", "rev-vdW-DF2 single point on a slab in our DFT code, with a search for lower electronic states, 3 runs (112 to 162 atoms): 43 to 381 s each on 16 vCPUs (AMD EPYC, Intel Xeon).", "r²SCAN+rVV10 single point on a slab in our DFT code, with a search for lower electronic states, 2 runs (112 to 162 atoms): 199 to 269 s each on 16 vCPUs (AMD EPYC, Intel Xeon).", "optB88-vdW single point on a slab in our DFT code, with a search for lower electronic states, 2 runs (112 to 162 atoms): 55 to 64 s each on 16 vCPUs (AMD EPYC).", "RPBE single point on a slab in our DFT code, with a search for lower electronic states, 2 runs (112 to 162 atoms): 41 to 58 s each on 16 vCPUs (AMD EPYC, Intel Xeon).", "searches for saddles and their ends with a learned potential, and not DFT (162 atoms): 42 s on one shared H100.", "rev-vdW-DF2 force constants of an adsorbate by finite differences in our DFT code, 9 runs (162 atoms): 749 to 4,795 s each on 16 vCPUs (AMD EPYC, Intel Xeon)."]}